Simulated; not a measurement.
{"formula": "CaCu", "space_group": "P6_3/mmc", "property": "Bader charges", "method": {"name": "r²SCAN+rVV10, with Bader's analysis of the density", "program": "our DFT code", "known_error": "In our tests on over 100 crystals, our DFT code's and VASP's mean charges of an element differed by 0.01 e in the median, and by about 0.3 e at most, in perchlorates, where our DFT code's match a calculation with all the electrons."}, "notes": ["Sites are numbered by element in the order of the structure's list, and are given only where an element's atoms differ by 0.05 e or more.", "A Bader charge is not an oxidation state: in a salt it's usually smaller, and in an alloy it also counts how the atoms share the space.", "Our own script averages the atoms' charges, and gives any maximum of the density on a bond between two like atoms of a non-metal or metalloid to those atoms.", "Electrons between the atoms, as in an electride, count as an atom's unless the density has a maximum there."], "caution": "The crystal's structure or ground state is in some doubt; see the notes after the results.", "values": {"mean_charges_e": {"Ca": 1.02, "Cu": -1.02}, "charges_of_unlike_sites_e": {"Cu1": -0.98, "Cu2": -1.06}, "mean_basin_volumes_Å3": {"Ca": 25.4, "Cu": 27.0}}, "structure": {"cell": {"a": 4.133, "c": 14.166}, "sites": [["Ca", "4f", "1/3", "2/3", 0.6192], ["Cu", "2b", 0, 0, 0.25], ["Cu", "2c", "1/3", "2/3", 0.25]], "relaxed_in": "r²SCAN+rVV10", "starting_structure": "a calculated one from the Alexandria database"}, "ground_state": {"method": "r²SCAN+rVV10", "program": "our DFT code", "energy_above_hull_meV_per_atom": 13, "magnetic_order": "none"}, "notes_on_the_results": {"notes": ["The remaining notes are on the crystal's structure and ground state.", "The crystal lies 13 meV per atom above another structure of this formula, one from the Materials Project in space group Pnma."]}, "run_times": {"this_property": ["Our DFT code, r²SCAN+rVV10 single point with Bader charges (8 atoms, 576 k-points): 22 s on 4 vCPUs (Intel Xeon)."]}}